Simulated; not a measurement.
{"formula": "La5Cu", "space_group": "P4/mmm", "property": "optical response and colour of a metal", "method": {"name": "r²SCAN", "program": "dft", "known_error": "In our tests on 21 metals, its reflectance near 633 nm missed the measured one by 4 percentage points in the median, but by 19 to 28 in copper, TiN and AuAl₂, and in an earlier test by 38 in VN."}, "notes": ["The spectrum is that of independent particles, without local fields or spin–orbit coupling. The free electrons' damping isn't calculated, but taken as 0.1 eV. The transitions between bands are smeared by 0.1 eV, and their lifetimes, which would smooth peaks and dips, are left out.", "A reflectance is a flat surface's at normal incidence, and the colour is that of its mirror reflection in daylight. They and ε are means over polarisations. The film is free-standing and has that mean ε, and the sunlight is AM1.5G. The sphere is far smaller than the wavelength, and a value for a range is a mean over photon energy. The dip is the lowest clear local minimum from 390 to 750 nm, and its place is only rough.", "These are the figures of the magnetic order that is given, and can change much with that order. The plasma energy and colour can be far off if the moments are false. r²SCAN misplaces the f levels of La, so the transitions from or to them are unreliable.", "The lowest plasmon is taken as the first energy at which ε₁ rises through zero with an ε₂ under 2, or under 5 if that zero is sharp. The strongest peak of energy loss can lie far higher. Over 8 eV ε₁ often grazes zero, so the plasmon can be many eV wide, and another zero could have counted. Its energy hasn't been tested against measurement.", "The remaining notes are on the crystal's structure and ground state.", "r²SCAN can give a metal moments that are too large, or that the real one lacks, and can choose the wrong order."], "structure": {"cell": {"a": 3.758, "c": 14.204}, "sites": [["La", "1a", 0, 0, 0], ["La", "2g", 0, 0, 0.3795], ["La", "2h", 0.5, 0.5, 0.1858], ["Cu", "1d", 0.5, 0.5, 0.5]], "relaxed_in": "r²SCAN", "starting_structure": "a calculated one from the Alexandria database"}, "values": {"unscreened_plasma_energy_of_free_electrons_eV": 3.06, "least_unscreened_plasma_energy_over_polarisations_eV": 2.0, "polarisation_of_plasmon_and_onset": "across c", "lowest_plasmon_eV": 9.49, "interband_onset_eV": null, "reflectance_percent": {"450 nm": 66, "550 nm": 63, "633 nm": 62, "650 nm": 63}, "permittivity_at_633_nm": {"ε1": -7.7, "ε2": 21}, "dip_in_reflectance": {"wavelength_nm": 610, "reflectance_percent": 62}, "interband_ε2": {"0.5 eV": 74, "0.75 eV": 53, "1 eV": 49, "1.25 eV": 39, "1.5 eV": 31, "2 eV": 21, "3 eV": 8.8, "5 eV": 3.9}, "plasmonic_quality_−ε1/ε2_at_633_nm": 0.36, "colour_CIELAB": {"L*": 83, "a*": 0, "b*": -3, "C*": 3}, "sunlight_absorbed_by_an_opaque_piece_percent": 35, "daylight_through_a_10_nm_film_percent": 21, "width_of_hyperbolic_range_eV": 0.0, "absorption_of_a_small_sphere_in_water_um2_per_um3": {"400 to 700 nm": 16, "700 to 1350 nm": 4.1}, "mean_interband_ε2_from_800_to_2500_nm": 47}, "ground_state": {"method": "r²SCAN", "program": "dft", "energy_above_hull_meV_per_atom": 10, "magnetic_order": "antiferromagnetic"}, "notes_on_the_results": {"notes": ["The free electrons' plasma energy is 3.06 eV (3.5 across c and 2.0 along c). The plasmon is given for light polarised across c, where the crystal conducts best. With the transitions between bands, the lowest plasmon lies at 9.49 eV, where that polarisation's ε₁ rises through zero and ε₂, with the free electrons' part, is 0.61.", "For light polarised across c, the ε₂ of the transitions between bands is already over 1 at 0.3 eV, the lowest energy that is looked at, so no onset is given. A clear window, in which it stays under 1 just above the plasmon, is looked for only where the plasmon lies under 5 eV.", "At 633 nm, depending on the polarisation, it reflects 60% across c and 66% along c, a contrast of 5 points by the unrounded values.", "The absorption of a small sphere of it in water has no strong, clear peak between 0.5 and 5 eV, but rises to 136 μm² per μm³ by 5 eV. The sphere's plasmon needs ε₁ near −3.5 and a small ε₂.", "From 0.3 eV, the lowest energy that is looked at, to 1.02 eV, ε₁ is negative for one polarisation and positive for another. But to count as hyperbolic it has to be larger in size than ε₂ in both, and no such range is 0.05 eV wide. Within that stretch it comes nearest at 0.44 eV, where ε is −34 + 85i across c and 22 + 92i along c."]}, "run_times": {"this_property": ["r²SCAN single point with independent-particle optics (6 atoms, 484 k-points, 242-point k-mesh for the optics, 154 bands, k·p interpolation between the k-points, spin-polarised): 4.5 min on 4 vCPUs (AMD EPYC)."]}}